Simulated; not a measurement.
{"formula": "Rb2KGdCl6", "space_group": "Fm-3m", "property": "orbital make-up of the electronic states", "method": {"name": "r²SCAN+rVV10, with Löwdin's projections of the states", "program": "our DFT code", "known_error": "In our tests on 61 crystals, our DFT code and VASP agreed within 0.05 eV on a centre and 1 point on a share nine times in ten, but another choice of orbitals often changes a share by 10 to 60% of itself, and typically moves a centre by 0.1 eV, or by 0.3 for an early metal's d and 0.7 for a metal's p."}, "notes": ["Our DFT code projects the states on free atoms' orbitals, made orthogonal by Löwdin's method, and our own script averages over energy, so counts and shares are approximate.", "A shell's centre is the mean energy of the middle 80% of its filled states, over all its element's atoms, and its marks are the means around their 10% and 90% points. Its count includes its share of the bonds, so a formally empty shell has one too.", "r²SCAN puts Gd's filled 4f states about 3 eV too high, and its empty ones too low.", "Energies are from the valence-band top, and states are counted down to −12 eV, or −17 for Rb 4p, K 3p, Gd 5d and Cl 3p. A shell may have gaps between its marks, so its centre is a mean and needn't be a level. Weight in a distant band can pull a mark far out, and the centre too.", "The shares of the highest filled and the lowest empty state are means over any states that are degenerate with them. Those within 0.3 eV can differ, since a flatter band nearby can outweigh that state.", "The rest of the states lies in shells that aren't named, such as most elements' outer s, or in no orbital, as between the atoms. Most metals' empty p shells aren't projected on, so their neighbours' counts and shares take in part of that weight.", "The d shell of Gd is wide enough to take in part of the neighbours' states, so its weight in the filled states can be too high.", "These states are calculated without spin–orbit coupling, which would split Gd 4f and Rb 4p.", "The remaining notes are on the crystal's structure and ground state.", "The gap of a halide in r²SCAN+rVV10 is typically 25 to 35% too narrow, by our tests.", "r²SCAN+rVV10 can choose the wrong magnetic order, or give one to a crystal that really has none."], "caution": "The crystal's structure or ground state is in some doubt; see the notes after the results.", "values": {"filled_shells": {"Rb 4p": {"electrons_per_atom": 6.0, "centre_eV": -9.01, "lower_mark_eV": -9.1, "upper_mark_eV": -9.0}, "K 3p": {"electrons_per_atom": 6.0, "centre_eV": -10.49, "lower_mark_eV": -10.7, "upper_mark_eV": -10.5}, "Gd 5d": {"electrons_per_atom": 1.7, "centre_eV": null, "lower_mark_eV": null, "upper_mark_eV": -1.2}, "Gd 4f": {"electrons_per_atom": 7.1, "centre_eV": -2.47, "lower_mark_eV": -2.5, "upper_mark_eV": -2.2}, "Cl 3p": {"electrons_per_atom": 5.6, "centre_eV": -0.85, "lower_mark_eV": -1.7, "upper_mark_eV": -0.2}}, "shares_within_0.3_eV_of_the_valence_band_top_percent": {"Cl 3p": 98, "Gd 4f": 1, "the rest": 1}, "shares_within_0.3_eV_of_the_conduction_band_bottom_percent": {"Gd 4f": 98, "Cl 3p": 1, "the rest": 1}, "shares_of_the_highest_filled_state_percent": {"Cl 3p": 100}, "shares_of_the_lowest_empty_state_percent": {"Gd 4f": 98, "the rest": 2}, "other_spins_edge_below_the_valence_band_top_eV": 0.0, "other_spins_edge_above_the_conduction_band_bottom_eV": 0.81, "top_and_bottom_have_opposite_spins": true}, "structure": {"cell": {"a": 11.081}, "sites": [["Rb", "8c", 0.25, 0.25, 0.25], ["K", "4a", 0, 0, 0], ["Gd", "4b", 0.5, 0.5, 0.5], ["Cl", "24e", 0.2619, 0, 0]], "relaxed_in": "r²SCAN+rVV10", "starting_structure": "a calculated one from the Materials Project"}, "ground_state": {"method": "r²SCAN+rVV10", "program": "our DFT code", "energy_above_hull_meV_per_atom": 72, "magnetic_order": "ferromagnetic", "kind_of_order_is_decided_in_this_method": false}, "notes_on_the_results": {"notes": ["Part of Gd 5d lies far down, among the s bands, which pull its lower mark down to −13.1 eV, and can pull its centre too, which comes out at −3.13 eV, so neither is given as a value.", "The highest energy at which Rb 4p holds most of the states is −8.96 eV, and the next band begins 6.40 eV above that. The highest energy at which K 3p holds most of the states is −10.46 eV, and the next band begins 1.40 eV above that.", "The remaining notes are on the crystal's structure and ground state.", "The magnetic order is undecided, since the lowest states are too close to rank with confidence. The spins lie 7.8 Å or more apart and hardly couple, so they would be paramagnetic at all but the lowest temperatures."]}, "run_times": {"this_property": ["Our DFT code, r²SCAN+rVV10 single point with density of states (10 atoms, 4×4×4 k-mesh, 9×9×9 k-mesh for the density of states, spin-polarised): 26 s on 16 vCPUs (Intel Xeon)."]}}